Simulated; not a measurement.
{"material": "amorphous Hf₀.₈Zr₀.₂O₂ on monolayer MoTe₂", "family": "amorphous insulators on monolayer channels", "design": {"channel": "MoTe2", "host": "Hf", "guest": "Zr", "share": 0.2, "nitrogen": 0}, "what": "one periodic stack of amorphous Hf₀.₈Zr₀.₂O₂ and monolayer MoTe₂, with two interfaces", "formula": "Hf36Mo12Zr9H8O94Te24", "method": "A stack is periodic, with one perfect trigonal prismatic sheet of 12 formula units between the two faces of a film of the insulator. The film was melted and quenched alone by the learned potential PET-MAD, with every mass set to 25 u, and four hydrogens on each face, which extra anions balance (two H₂O in an oxide). Restraints kept it within 21 Å, the anions apart, and each hydrogen on an anion near its face. That potential, with D3's dispersion, laid the sheet on the film and set the stack's height. Then r²SCAN+rVV10 relaxed its atoms for up to about eight steps at Γ, and r²SCAN at one other k-point lined up the sheet and the film's middle by the potentials at their atoms. The insulator's edges are medians over 6 cells of the glass alone, which PET-MAD quenched and r²SCAN relaxed. They are from PBE0 with 1/ε∞ of exact exchange, in one snapshot of PET-MAD's zero-point and 300 K vibrations. The sheet is cut from the 2H crystal, as r²SCAN+rVV10 relaxes that. Its edges are the free sheet's in HSE06, each moved as spin–orbit coupling moves r²SCAN's. The code is our DFT code, but for the crystal, the spin–orbit shifts and the glass's ε∞, which are VASP's.", "check_against_measurements": {"summary": "This method failed its check, against 20 barriers for holes by photoemission on MoS₂ and WS₂ of one or more layers. A change of insulator was 1.31 eV off (root mean square), where 0.5 was allowed and predicting no change gives 1.28. The values were 1.0 eV off, and the worst, one each of TiO₂ and ZnO, 2.5 eV. Three changes of channel on silica were 0.95 eV off, against 0.57. Six conduction edges by internal photoemission were from 0.4 eV too low to 1.4 eV too high. These figures are from before hydrogen was tethered to the anions in the melt. The channel's gap, which the barrier for electrons subtracts, is unchecked, as are the density, the permittivity and the bonds.", "properties": {}}, "caveats": ["The barriers rest on the dipoles of the film's faces, which the potential and the assumed amount of hydrogen set, and the standard errors leave that out. The potential feels no long-range field, and nothing keeps a film unpolarised. So a stack's barriers are for the film's middle, between faces whose own can differ by 2 eV. An insulator that is grown on a sheet may meet it quite differently, and its screening of the sheet's gap isn't included.", "A stack has a gap if r²SCAN gives it over 0.3 eV at its one k-point. The others are averaged in, and the mean is unsound if they are the majority.", "By our own rule, a cell is partly crystallised if its cations' strongest Bragg peak is over half a perfect crystal's. Glassy ones have 0.15 to 0.4 of it, and some lie between.", "The hybrid's gaps of these glasses can miss those of real films by about 2 eV either way. Silica's is 9.9 eV against a measured 8.9 (Afanas'ev and Stesmans, 2000).", "The quick quench leaves defects in some films, such as molecules of water, or silicon with under four anions."], "this_stack": {"electron_barrier_ev": 1.926, "hole_barrier_ev": 2.768, "r2scan_gap_at_one_k_point_ev": 1.532}, "mean_of_all_stacks": {"electron_barrier_ev": 1.819, "hole_barrier_ev": 2.875, "percent_with_a_gap": 100.0}, "partly_crystallised": false, "strongest_bragg_peak_of_the_cations": 0.212, "closest_pair_across_without_hydrogen": {"atoms": "Te–O", "angstrom": 3.15}, "hydrogens_on_no_anion": 0, "quench_ps": 13.8, "structure_from_learned_potential": {"lattice_angstrom": [[12.271, 0.0, 0.0], [-6.135, 10.627, 0.0], [0.0, 0.0, 25.794]], "sites_fractional": [["Mo", 0.1773, 0.6863, 0.0684], ["Te", 0.8431, 0.3489, 0.9983], ["Te", 0.8423, 0.3506, 0.1382], ["Mo", 0.3427, 0.0164, 0.0682], ["Te", 0.0097, 0.6829, 0.998], ["Te", 0.0101, 0.6839, 0.1362], ["Mo", 0.1758, 0.1832, 0.0686], ["Te", 0.8417, 0.8496, 0.9984], ["Te", 0.8429, 0.8487, 0.1375], ["Mo", 0.3444, 0.5169, 0.0691], ["Te", 0.0085, 0.1829, 0.9993], ["Te", 0.0089, 0.1829, 0.1382], ["Mo", 0.5089, 0.8487, 0.0685], ["Te", 0.1765, 0.5189, 0.0016], ["Te", 0.1764, 0.5176, 0.1381], ["Mo", 0.5092, 0.35, 0.0681], ["Te", 0.1765, 0.0172, 0.9983], ["Te", 0.1754, 0.0155, 0.1376], ["Mo", 0.6753, 0.6825, 0.068], ["Te", 0.342, 0.3498, 0.9988], ["Te", 0.343, 0.3495, 0.1382], ["Mo", 0.8426, 0.0163, 0.0686], ["Te", 0.5088, 0.6821, 0.9983], ["Te", 0.5102, 0.6832, 0.1384], ["Mo", 0.6767, 0.1836, 0.0684], ["Te", 0.3436, 0.8505, 0.9985], ["Te", 0.3432, 0.8507, 0.1384], ["Mo", 0.843, 0.516, 0.0676], ["Te", 0.5096, 0.183, 0.9988], ["Te", 0.5094, 0.1833, 0.1377], ["Mo", 0.0095, 0.85, 0.0673], ["Te", 0.6758, 0.5159, 0.9984], ["Te", 0.6768, 0.5164, 0.1376], ["Mo", 0.0081, 0.3493, 0.0691], ["Te", 0.6758, 0.0156, 0.999], ["Te", 0.6757, 0.0162, 0.1379], ["Hf", 0.4674, 0.7554, 0.3916], ["Hf", 0.261, 0.7741, 0.7199], ["Zr", 0.2693, 0.2245, 0.5614], ["O", 0.5218, 0.6249, 0.4102], ["O", 0.6211, 0.903, 0.3651], ["O", 0.9645, 0.2848, 0.6586], ["O", 0.757, 0.6905, 0.5729], ["O", 0.8586, 0.5732, 0.7563], ["O", 0.7853, 0.4186, 0.6583], ["Hf", 0.481, 0.3766, 0.6662], ["Hf", 0.6325, 0.5887, 0.4563], ["O", 0.9332, 0.077, 0.5368], ["O", 0.6197, 0.4439, 0.599], ["O", 0.3157, 0.3276, 0.401], ["Hf", 0.7316, 0.3771, 0.7378], ["Zr", 0.8242, 0.1486, 0.5036], ["O", 0.1418, 0.3082, 0.5729], ["O", 0.5435, 0.1997, 0.7535], ["O", 0.0883, 0.1475, 0.3998], ["O", 0.6672, 0.1066, 0.4603], ["O", 0.6134, 0.2056, 0.359], ["O", 0.3776, 0.9605, 0.7382], ["O", 0.3267, 0.2756, 0.7091], ["O", 0.8132, 0.9837, 0.4568], ["Hf", 0.8518, 0.3502, 0.5975], ["Hf", 0.1786, 0.2151, 0.7586], ["O", 0.4571, 0.9532, 0.4076], ["O", 0.054, 0.5201, 0.4389], ["Zr", 0.4214, 0.0195, 0.4763], ["O", 0.8096, 0.4122, 0.8167], ["Hf", 0.0809, 0.925, 0.6183], ["O", 0.3475, 0.6199, 0.8342], ["O", 0.7152, 0.4663, 0.4798], ["O", 0.8542, 0.8053, 0.7641], ["Hf", 0.4993, 0.7974, 0.5418], ["O", 0.4351, 0.6238, 0.5782], ["O", 0.0014, 0.9194, 0.6879], ["O", 0.8143, 0.1619, 0.5884], ["Hf", 0.9237, 0.7861, 0.3967], ["Hf", 0.9967, 0.5408, 0.7881], ["O", 0.7932, 0.7569, 0.4546], ["O", 0.9953, 0.3544, 0.807], ["O", 0.3793, 0.385, 0.5985], ["Hf", 0.2229, 0.6553, 0.4696], ["O", 0.1033, 0.5683, 0.8546], ["O", 0.249, 0.8401, 0.458], ["O", 0.4124, 0.1794, 0.5615], ["Hf", 0.3608, 0.1153, 0.7258], ["Hf", 0.2707, 0.8671, 0.3716], ["O", 0.0678, 0.9333, 0.4359], ["O", 0.8957, 0.3416, 0.5202], ["O", 0.4148, 0.7603, 0.7259], ["O", 0.837, 0.1674, 0.3636], ["O", 0.1383, 0.3994, 0.3767], ["Zr", 0.2245, 0.114, 0.4271], ["O", 0.5186, 0.2191, 0.4648], ["O", 0.7498, 0.0423, 0.7078], ["O", 0.9838, 0.8842, 0.5448], ["Hf", 0.6451, 0.0716, 0.385], ["Hf", 0.9572, 0.7508, 0.7248], ["Hf", 0.9048, 0.0558, 0.3922], ["O", 0.4478, 0.4039, 0.2918], ["O", 0.1244, 0.107, 0.6077], ["O", 0.5541, 0.5734, 0.653], ["Hf", 0.1926, 0.4599, 0.8109], ["O", 0.9706, 0.2427, 0.4483], ["O", 0.9987, 0.7321, 0.6324], ["O", 0.5843, 0.4601, 0.3938], ["O", 0.1759, 0.5782, 0.7545], ["O", 0.9777, 0.1093, 0.7502], ["O", 0.4015, 0.6107, 0.3328], ["O", 0.2344, 0.4894, 0.4897], ["O", 0.2804, 0.7054, 0.3905], ["Zr", 0.2437, 0.4961, 0.5722], ["O", 0.8589, 0.9877, 0.6375], ["O", 0.5638, 0.0486, 0.6565], ["Hf", 0.5659, 0.5737, 0.5725], ["O", 0.1343, 0.3548, 0.7324], ["O", 0.6119, 0.7165, 0.5131], ["O", 0.2643, 0.038, 0.491], ["O", 0.6891, 0.9412, 0.5471], ["O", 0.4691, 0.2084, 0.6576], ["Hf", 0.849, 0.937, 0.7159], ["Hf", 0.4366, 0.4663, 0.3591], ["O", 0.6319, 0.693, 0.8125], ["O", 0.8733, 0.5147, 0.5648], ["Zr", 0.4084, 0.0289, 0.6157], ["O", 0.5157, 0.4612, 0.5092], ["O", 0.1227, 0.6452, 0.6727], ["O", 0.7923, 0.6651, 0.6836], ["O", 0.7494, 0.2187, 0.755], ["Hf", 0.66, 0.6384, 0.7434], ["O", 0.1942, 0.8839, 0.5711], ["Zr", 0.5834, 0.0469, 0.7434], ["O", 0.5704, 0.9286, 0.7966], ["Hf", 0.1088, 0.4738, 0.6825], ["O", 0.1, 0.7426, 0.7632], ["O", 0.3143, 0.8356, 0.6417], ["O", 0.3438, 0.8656, 0.3039], ["O", 0.2205, 0.082, 0.7718], ["O", 0.2847, 0.5397, 0.6536], ["O", 0.3071, 0.0449, 0.3837], ["O", 0.2264, 0.2341, 0.4893], ["O", 0.1478, 0.3837, 0.8913], ["O", 0.823, 0.3847, 0.4207], ["O", 0.2411, 0.3264, 0.8165], ["O", 0.471, 0.5883, 0.7403], ["Hf", 0.5813, 0.3258, 0.5354], ["O", 0.2544, 0.0102, 0.6583], ["Hf", 0.9877, 0.1599, 0.6051], ["Hf", 0.9644, 0.3688, 0.3835], ["O", 0.6754, 0.2593, 0.5682], ["O", 0.4298, 0.7561, 0.4685], ["Hf", 0.1588, 0.7071, 0.5985], ["O", 0.9626, 0.465, 0.3225], ["O", 0.0805, 0.7782, 0.3529], ["O", 0.8291, 0.6205, 0.3573], ["O", 0.8896, 0.9067, 0.3587], ["O", 0.9598, 0.6908, 0.4562], ["O", 0.6066, 0.4444, 0.7268], ["O", 0.0818, 0.4947, 0.6], ["Hf", 0.1642, 0.332, 0.4413], ["Zr", 0.5004, 0.7336, 0.7956], ["O", 0.664, 0.7942, 0.7092], ["O", 0.2894, 0.6917, 0.5511], ["Hf", 0.9122, 0.5137, 0.4857], ["Hf", 0.8101, 0.8714, 0.5194], ["Hf", 0.6914, 0.9996, 0.6305], ["O", 0.0869, 0.6639, 0.5206], ["O", 0.5451, 0.8276, 0.623], ["Hf", 0.4667, 0.6724, 0.6717], ["Hf", 0.9217, 0.2444, 0.7423], ["O", 0.9413, 0.4251, 0.7244], ["Hf", 0.8092, 0.5884, 0.6192], ["Hf", 0.1002, 0.8444, 0.4979], ["O", 0.9157, 0.646, 0.2456], ["Zr", 0.6434, 0.3356, 0.4103], ["O", 0.4589, 0.9613, 0.544], ["Hf", 0.9574, 0.6194, 0.3157], ["H", 0.3279, 0.595, 0.3136], ["H", 0.8803, 0.698, 0.2371], ["H", 0.4803, 0.3872, 0.2616], ["H", 0.3862, 0.9292, 0.2781], ["H", 0.14, 0.4414, 0.9146], ["H", 0.8056, 0.3383, 0.8317], ["H", 0.2143, 0.3705, 0.9042], ["H", 0.1741, 0.6507, 0.8611]]}, "structure_after_r2scan": {"lattice_angstrom": [[12.271, 0.0, 0.0], [-6.135, 10.627, 0.0], [0.0, 0.0, 25.794]], "sites_fractional": [["Mo", 0.2056, 0.7641, 0.0724], ["Te", 0.8712, 0.4281, 0.0028], ["Te", 0.8712, 0.4288, 0.1434], ["Mo", 0.3716, 0.0955, 0.0731], ["Te", 0.0379, 0.7626, 0.0027], ["Te", 0.0399, 0.7643, 0.1416], ["Mo", 0.2042, 0.2624, 0.0736], ["Te", 0.87, 0.9289, 0.003], ["Te", 0.8711, 0.9273, 0.1433], ["Mo", 0.3722, 0.5954, 0.0733], ["Te", 0.0347, 0.2587, 0.0046], ["Te", 0.0368, 0.2613, 0.1435], ["Mo", 0.5366, 0.928, 0.0732], ["Te", 0.2041, 0.5948, 0.0043], ["Te", 0.2041, 0.5959, 0.1423], ["Mo", 0.537, 0.4279, 0.0732], ["Te", 0.2049, 0.0966, 0.0034], ["Te", 0.204, 0.0949, 0.1427], ["Mo", 0.7045, 0.763, 0.073], ["Te", 0.3711, 0.4283, 0.0038], ["Te", 0.3711, 0.4288, 0.1433], ["Mo", 0.8698, 0.0932, 0.0741], ["Te", 0.5376, 0.7621, 0.0032], ["Te", 0.5379, 0.7621, 0.1431], ["Mo", 0.705, 0.2632, 0.0733], ["Te", 0.3721, 0.93, 0.0028], ["Te", 0.3707, 0.9287, 0.1429], ["Mo", 0.8729, 0.5949, 0.0729], ["Te", 0.5383, 0.2622, 0.0034], ["Te", 0.5377, 0.2621, 0.143], ["Mo", 0.0371, 0.9293, 0.0724], ["Te", 0.7048, 0.5953, 0.0036], ["Te", 0.7051, 0.5956, 0.1419], ["Mo", 0.0356, 0.427, 0.0734], ["Te", 0.7043, 0.0951, 0.004], ["Te", 0.7032, 0.0951, 0.1431], ["Hf", 0.4606, 0.7342, 0.3905], ["Hf", 0.254, 0.7548, 0.7183], ["Zr", 0.2616, 0.2048, 0.5602], ["O", 0.5187, 0.6071, 0.4089], ["O", 0.6139, 0.8805, 0.3628], ["O", 0.9596, 0.2646, 0.658], ["O", 0.7495, 0.6673, 0.5711], ["O", 0.8511, 0.5539, 0.7539], ["O", 0.7784, 0.3979, 0.6568], ["Hf", 0.4717, 0.356, 0.6652], ["Hf", 0.6274, 0.5692, 0.4556], ["O", 0.9259, 0.0578, 0.5353], ["O", 0.6114, 0.4232, 0.5982], ["O", 0.3077, 0.3062, 0.4005], ["Hf", 0.7234, 0.3569, 0.7363], ["Zr", 0.8158, 0.1287, 0.5024], ["O", 0.1333, 0.2873, 0.5709], ["O", 0.535, 0.18, 0.7509], ["O", 0.0797, 0.1264, 0.3993], ["O", 0.6639, 0.0884, 0.4566], ["O", 0.605, 0.1848, 0.3579], ["O", 0.3695, 0.9413, 0.7369], ["O", 0.3181, 0.2579, 0.7088], ["O", 0.8066, 0.9631, 0.4553], ["Hf", 0.8465, 0.3315, 0.596], ["Hf", 0.1715, 0.1983, 0.7592], ["O", 0.4503, 0.929, 0.406], ["O", 0.0471, 0.5004, 0.4376], ["Zr", 0.4113, 0.9994, 0.4732], ["O", 0.8012, 0.3935, 0.8142], ["Hf", 0.0724, 0.9043, 0.6169], ["O", 0.3437, 0.6072, 0.8319], ["O", 0.7085, 0.4457, 0.4793], ["O", 0.8465, 0.7869, 0.7623], ["Hf", 0.4917, 0.7771, 0.5401], ["O", 0.4278, 0.6037, 0.5764], ["O", 0.9923, 0.8998, 0.6859], ["O", 0.8088, 0.1438, 0.5874], ["Hf", 0.9182, 0.7657, 0.3951], ["Hf", 0.9892, 0.5225, 0.7864], ["O", 0.7873, 0.7373, 0.4531], ["O", 0.9898, 0.3393, 0.8067], ["O", 0.3705, 0.3657, 0.5973], ["Hf", 0.2153, 0.6351, 0.4684], ["O", 0.0988, 0.5554, 0.8522], ["O", 0.2404, 0.8189, 0.4565], ["O", 0.405, 0.1607, 0.5605], ["Hf", 0.3504, 0.0945, 0.7248], ["Hf", 0.2635, 0.8459, 0.3698], ["O", 0.0612, 0.9127, 0.4343], ["O", 0.8884, 0.3219, 0.5187], ["O", 0.409, 0.7431, 0.7239], ["O", 0.8295, 0.1461, 0.3616], ["O", 0.1316, 0.38, 0.376], ["Zr", 0.2168, 0.0942, 0.4268], ["O", 0.512, 0.1991, 0.4636], ["O", 0.7411, 0.0226, 0.7055], ["O", 0.9756, 0.8642, 0.5434], ["Hf", 0.6368, 0.0496, 0.3821], ["Hf", 0.9489, 0.7319, 0.7232], ["Hf", 0.8969, 0.0342, 0.3905], ["O", 0.4423, 0.3803, 0.2935], ["O", 0.1172, 0.0869, 0.6067], ["O", 0.5458, 0.5533, 0.6519], ["Hf", 0.1868, 0.4455, 0.8112], ["O", 0.9622, 0.2226, 0.4471], ["O", 0.9916, 0.7115, 0.6311], ["O", 0.577, 0.4396, 0.3939], ["O", 0.1695, 0.5597, 0.7528], ["O", 0.9703, 0.0906, 0.7491], ["O", 0.3835, 0.5827, 0.3341], ["O", 0.2263, 0.4691, 0.4885], ["O", 0.2725, 0.6849, 0.3891], ["Zr", 0.2371, 0.4756, 0.5711], ["O", 0.8502, 0.9672, 0.6355], ["O", 0.5551, 0.0282, 0.6539], ["Hf", 0.5586, 0.5537, 0.5715], ["O", 0.1277, 0.3365, 0.7322], ["O", 0.6067, 0.699, 0.5125], ["O", 0.2548, 0.0177, 0.4911], ["O", 0.6811, 0.9252, 0.5445], ["O", 0.4578, 0.1875, 0.6562], ["Hf", 0.8416, 0.9187, 0.7142], ["Hf", 0.4293, 0.4453, 0.3591], ["O", 0.6256, 0.6726, 0.8109], ["O", 0.869, 0.4966, 0.5637], ["Zr", 0.3992, 0.0091, 0.6137], ["O", 0.5087, 0.4414, 0.5082], ["O", 0.1156, 0.6249, 0.6712], ["O", 0.7848, 0.6465, 0.6817], ["O", 0.742, 0.1996, 0.7533], ["Hf", 0.6526, 0.6181, 0.7418], ["O", 0.1864, 0.8636, 0.57], ["Zr", 0.5758, 0.028, 0.7409], ["O", 0.566, 0.9121, 0.7945], ["Hf", 0.1028, 0.4541, 0.6815], ["O", 0.0924, 0.7237, 0.7609], ["O", 0.3073, 0.8156, 0.6402], ["O", 0.3337, 0.8539, 0.3018], ["O", 0.2136, 0.065, 0.7722], ["O", 0.2783, 0.5207, 0.6522], ["O", 0.3051, 0.0236, 0.3875], ["O", 0.2179, 0.2132, 0.4882], ["O", 0.1728, 0.4031, 0.8959], ["O", 0.8168, 0.3656, 0.4196], ["O", 0.2286, 0.3068, 0.8182], ["O", 0.4644, 0.5708, 0.739], ["Hf", 0.5737, 0.3057, 0.5342], ["O", 0.2444, 0.9874, 0.6577], ["Hf", 0.981, 0.1399, 0.6038], ["Hf", 0.9564, 0.3479, 0.3824], ["O", 0.6694, 0.2408, 0.5665], ["O", 0.4225, 0.7334, 0.4671], ["Hf", 0.1516, 0.687, 0.5973], ["O", 0.9553, 0.4439, 0.3218], ["O", 0.0733, 0.758, 0.3515], ["O", 0.8229, 0.5988, 0.3562], ["O", 0.8828, 0.8859, 0.3573], ["O", 0.9521, 0.6708, 0.4552], ["O", 0.5984, 0.4241, 0.7252], ["O", 0.075, 0.4738, 0.5986], ["Hf", 0.1547, 0.3106, 0.4406], ["Zr", 0.4968, 0.7173, 0.7938], ["O", 0.6564, 0.7746, 0.7077], ["O", 0.2826, 0.6714, 0.5499], ["Hf", 0.9052, 0.494, 0.4844], ["Hf", 0.8032, 0.8528, 0.5174], ["Hf", 0.6842, 0.981, 0.6282], ["O", 0.0803, 0.644, 0.5194], ["O", 0.5395, 0.8078, 0.6208], ["Hf", 0.4599, 0.6543, 0.67], ["Hf", 0.9153, 0.2266, 0.7418], ["O", 0.9351, 0.4057, 0.7232], ["Hf", 0.8016, 0.5672, 0.618], ["Hf", 0.0928, 0.8244, 0.4967], ["O", 0.9056, 0.6191, 0.2439], ["Zr", 0.637, 0.3152, 0.4088], ["O", 0.4488, 0.9425, 0.5413], ["Hf", 0.9501, 0.5981, 0.3139], ["H", 0.2967, 0.5548, 0.3256], ["H", 0.8507, 0.6503, 0.2337], ["H", 0.471, 0.3649, 0.2614], ["H", 0.3742, 0.892, 0.2698], ["H", 0.191, 0.4768, 0.9164], ["H", 0.7964, 0.3208, 0.8309], ["H", 0.2354, 0.3794, 0.9039], ["H", 0.166, 0.6395, 0.8596]]}, "definitions": "The barrier for holes is the channel's valence edge less the insulator's, and that for electrons is the insulator's conduction edge less the channel's. By our own rule, the glass's valence edge passes over one filled level for every 20 anions, which in oxides usually puts it 0.2 to 0.7 eV under the highest, and with nitrogen can put it further. Its conduction edge passes over up to as many empty levels that are spread over fewer than ten atoms.", "run_times": ["r²SCAN and HSE06 on the channel in our DFT code, 2 runs (3 to 12 atoms): 17 to 235 s each on 16 vCPUs (AMD EPYC, Intel Xeon).", "melt, quench and vibrations of the glass with PET-MAD, 6 runs (105 atoms): 1,433 to 2,146 s each on 4 vCPUs (AMD EPYC).", "r²SCAN relaxation of the glass in our DFT code, 6 runs (105 atoms): 159 to 619 s each on 16 vCPUs (AMD EPYC, Intel Xeon).", "levels of the glass in our DFT code, once with HSE06 and twice with dielectric-dependent PBE0, 6 runs (105 atoms): 418 to 557 s each on 16 vCPUs (AMD EPYC).", "melt and quench of the film with PET-MAD, 16 runs (147 atoms): 833 to 2,819 s each on 4 vCPUs (AMD EPYC, Intel Xeon).", "relaxation of the sheet on the film with PET-MAD and D3, 16 runs (183 atoms): 457 to 833 s each on 4 vCPUs (AMD EPYC).", "r²SCAN+rVV10 relaxation of the stack in our DFT code, 16 runs (183 atoms): 135 to 378 s each on 16 vCPUs (AMD EPYC, Intel Xeon)."]}